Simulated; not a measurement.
{"formula": "Cu2InAlTe4", "space_group": "I-42m", "property": "point defect", "of": {"defect": "interstitial H"}, "method": {"name": "r²SCAN+rVV10 supercell at one k-point, searched from several starting structures in PBEsol, corrected for its size, and set against HSE06's band edges", "program": "VASP 6.6.1, with our DFT code for the band edges and the permittivity, and pydefect 0.10.1 for the correction", "known_error": "Hydrogen's levels were 0.07 eV from measured ones on average in eight semiconductors; formation energies were 0.5 eV off for Schottky and Frenkel pairs, nearly all in halides, and a like calculation of neutral oxygen vacancies was 0.8 eV off."}, "notes": ["Charges from +1 to −1 were calculated, in a supercell of 48 atoms whose images lie 11.4 Å apart. There, at one mean-value k-point, away from Γ, VASP relaxed eleven defect structures with PBEsol, and then, with r²SCAN+rVV10, the best at each charge that the defect held. A relaxation stops, often at its first step in the second functional, once it is predicted to gain under 4 meV more in the first or 8 meV in the second, and that gain is counted. One that runs out of steps may have up to 50 meV left. The size correction (after Kumagai and Oba) uses a static permittivity of 11.5 to 12.0 by axis.", "H₂ is taken as no richer than at 1000 K and 1 bar, and all else is at 0 K.", "Only its likeliest places were calculated, so a lower one may have been missed. Only the nearest neighbours are listed, so longer bonds may be left out.", "The remaining notes are on the crystal's structure and ground state.", "r²SCAN+rVV10 puts Cu's and Ag's filled d levels too high, so such a compound's gap is typically 0.6 to 1.1 eV too narrow, and can close.", "With spin–orbit coupling a gap in r²SCAN+rVV10 is usually too narrow, so it needn't be nearer the real one than the gap without."], "structure": {"cell": {"a": 6.1, "c": 12.197}, "sites": [["Cu", "4d", 0, 0.5, 0.25], ["In", "2a", 0, 0, 0], ["Al", "2b", 0, 0, 0.5], ["Te", "8i", 0.2372, 0.2372, 0.3638]], "relaxed_in": "r²SCAN+rVV10", "starting_structure": "a calculated one from the Alexandria database"}, "values": {"host_band_gap_eV": 1.19, "stable_charges": [1, -1], "transition_levels": [{"charges": "+1/-1", "above_valence_band_eV": 0.52, "below_conduction_band_eV": 0.67}], "formation_energy_with_fermi_level_at_valence_band_top_eV": {"+1": 1.34, "-1": 2.39}, "formation_energy_with_fermi_level_in_mid_gap_eV": 1.79, "growth_for_these_energies": {"favours_the_defect": "most", "chemical_potentials_from_elements_at_0_K_eV": {"H": -0.71}, "in_equilibrium_with": ["H₂ gas at 1000 K and 1 bar"]}}, "ground_state": {"method": "r²SCAN+rVV10", "program": "our DFT code", "energy_above_hull_meV_per_atom": 3, "magnetic_order": "none"}, "notes_on_the_results": {"notes": ["Aligned by the mean electrostatic potential, HSE06's valence-band top lies 0.45 eV below r²SCAN+rVV10's, and its conduction-band bottom 0.09 eV above r²SCAN+rVV10's, whose gap is 0.65 eV with the supercell's settings. These values leave out spin–orbit coupling, which narrows the ground state's gap by 0.16 eV. Unless it is said below, a deep level stays put while those edges move, so its depth changes by that edge's shift.", "The level (+1/−1) takes more than one electron at once (negative U), and there the charge 0 lies 0.48 eV higher by a hydrogen-like estimate.", "At a charge of +1, it has 1 Cu at 1.70 Å and 1 Te at 1.76 Å. At a charge of −1, it has 1 Al at 1.66 Å and 1 In at 2.09 Å."]}, "run_times": {"this_property": ["Our DFT code, r²SCAN single point, 2 runs (8 atoms): 9 s (75 k-points) and 13 s (200 k-points) on 4 vCPUs (AMD EPYC).", "Our DFT code, r²SCAN single point with band energies, 3 runs (8 atoms): from 9 s (5×5×5 k-mesh, bands at 7 k-points) to 28 s (5×5×5 k-mesh, bands at 70 k-points) on 4 vCPUs, summing to 46 s.", "Our DFT code, HSE06 single point with band energies (8 atoms, 75 k-points, bands at 2 k-points): 67 s on 16 vCPUs (AMD EPYC).", "Our DFT code, r²SCAN DFPT Γ-point phonons, permittivity and Born charges with their ground state (8 atoms, 200 k-points, further k-points of its own for the field's response): 75 s on 16 vCPUs (AMD EPYC).", "pydefect, finite-size charge corrections, 11 runs: 2 to 3 s each on 4 vCPUs (AMD EPYC), summing to 29 s.", "Its runs, timed or not, include those on the perfect crystal, and any on an element, but not those behind its hull of competing phases."]}}